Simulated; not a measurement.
{"formula": "Ca3ZrSi2O9", "space_group": "P2_1/c", "property": "the electronic and static permittivities, Born charges and optical vibrations at Γ", "method": {"name": "the dielectric response, starting from the crystal as relaxed in r²SCAN+D3", "program": "our DFT code", "run_in": "r²SCAN+D3", "as_run": ["Our DFT code calculated the response to a field and the vibrations at Γ by perturbation theory in r²SCAN+D3, for the relaxed crystal."], "by_quantity": ["birefringence: r²SCAN+D3, of the electrons alone, at long wavelengths; in size", "refractive index: r²SCAN+D3, of the electrons alone, at long wavelengths"], "in_general": "Perturbation theory gives the electronic permittivity and, except in most magnets, the Born charges. Where it can't take the ground state's functional, another stands in. Harmonic vibrations give the ions' part. Against measurements, r²SCAN's electronic permittivity was typically 5% off (HSE06's 2%), at worst 31% high or 66% low, and the top frequency 3%. Across 120 crystals, r²SCAN's static permittivity was typically 4% off below 20, and 21% above. Our DFT code gives the electrons' response and force constants. A repeat uses VASP. Our own scripts take slopes where runs give only forces or Berry phases, impose symmetry and sum rules, find the modes, and apply Gonze and Lee's formulas."}, "notes": ["Our DFT code calculated the response to a field and the vibrations at Γ by perturbation theory in r²SCAN+D3, for the relaxed crystal."], "structure": {"cell": {"a": 7.351, "b": 10.137, "c": 10.388, "beta": 91.06}, "sites": [["Ca", "4e", 0.1181, 0.1714, 0.0882], ["Ca", "4e", 0.3647, 0.0792, 0.3874], ["Ca", "4e", 0.3736, 0.6951, 0.3999], ["Zr", "4e", 0.1226, 0.5652, 0.1146], ["Si", "4e", 0.1674, 0.6229, 0.6835], ["Si", "4e", 0.4011, 0.1348, 0.809], ["O", "4e", 0.0858, 0.0056, 0.2536], ["O", "4e", 0.0954, 0.1113, 0.5115], ["O", "4e", 0.1054, 0.7367, 0.2441], ["O", "4e", 0.142, 0.6182, 0.5306], ["O", "4e", 0.3059, 0.5012, 0.2633], ["O", "4e", 0.3432, 0.6089, 0.015], ["O", "4e", 0.355, 0.235, 0.2245], ["O", "4e", 0.3789, 0.1674, 0.959], ["O", "4e", 0.3836, 0.606, 0.7269]], "relaxed_in": "r²SCAN+D3", "starting_structure": "a measured one from the Crystallography Open Database"}, "values": {"electronic_permittivity": 3.13, "static_permittivity": 11.4, "refractive_index": 1.769, "birefringence": 0.026, "lowest_optical_vibration_at_Γ_in_cm⁻¹": 84, "highest_vibration_at_Γ_without_the_longitudinal_shift_in_cm⁻¹": 1056, "highest_vibration_at_Γ_with_the_longitudinal_shift_in_cm⁻¹": 1097}, "notes_on_the_results": {"notes": ["Electronic permittivity ε∞, with the ions held: 3.08 along b, and from 3.13 to 3.18 in the plane of a and c, with a mean of 3.13. Well below the gap and above the vibrations, the mean gives a refractive index of 1.769, and the birefringence is 0.026.", "Born charges in e, as means over directions, with their range over an element's sites: Ca +2.36 to +2.48, Zr +4.77, Si +3.13, O −2.25 to −1.86.", "Static permittivity, with the ions free and the cell held: 12.1 along b, and from 9.79 to 12.3 in the plane of a and c, with a mean of 11.4. Of the 8.25 that the ions add to the mean, 0.81 comes from the vibration at 95 cm⁻¹ (kinetic energy 36% O, 31% Ca and 25% Zr). The lowest vibration that adds 0.1 or more is at 84 cm⁻¹ (43% O, 33% Ca and 20% Zr), and adds 0.14. The polar vibrations' mean frequency, weighted by what each adds and taken over inverse squares, is 168 cm⁻¹.", "Optical vibrations at Γ, without the longitudinal shift, run from 84 to 1056 cm⁻¹, and number 177. The lowest one's kinetic energy is 43% O, 33% Ca and 20% Zr, and the highest one's 60% O and 39% Si. With the field that a long polar wave brings, the highest frequency in any direction is 1097 cm⁻¹."]}, "run_times": {"this_calculation": ["Our DFT code, r²SCAN+D3 DFPT Γ-point phonons, permittivity and Born charges with their ground state (60 atoms, 12 k-points, further k-points of its own for the field's response): 3.1 min on 16 vCPUs (AMD EPYC)."]}}